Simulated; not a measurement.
{"formula": "Y4Al4O11", "space_group": "P1", "property": "Seebeck coefficient against doping and temperature", "of": {"carriers": "holes"}, "method": {"name": "Boltzmann equation at a constant relaxation time, on HSE06's bands with spin–orbit coupling, as our own script fitted them to its levels and r²SCAN's", "program": "The DFT code and BoltzTraP2 26.3.1", "known_error": "In our only tests with gaps over 1 eV in r²SCAN, on three oxides and TiCoSb, whose gaps reach 2.2 eV, it fell short of all 14 measured coefficients, typically by a third."}, "notes": ["BoltzTraP2 interpolated the bands from 546 k-points that symmetry leaves distinct, and misses further points near the edges by about 1 meV.", "Each mass is that of one parabolic band with as many holes and the same conductivity or Seebeck coefficient.", "While one sign of carrier conducts, the coefficient depends on how the relaxation time changes with energy, and not on its length. The second set of values has scattering in proportion to the density of states, which in doped crystals missed measurements by more, nearly always falling short, and sometimes had the wrong sign.", "The highest power factor is sought among the dopings of 10¹⁷ to 10²¹ per cm³ that give the coefficient the carriers' own sign, and leave the Fermi level within 0.5 eV of the gap.", "Doping only moves the Fermi level in the static crystal's bands, which is crude at 10²¹ per cm³. Phonon drag and polarons are left out, and whether the crystal can be so doped or so heated isn't calculated.", "The remaining notes are on the crystal's structure and ground state.", "The gap in r²SCAN is typically 20 to 30% too narrow, by our tests."], "caution": "Some of these results are doubtful; see the notes after them.", "values": {"net_doping_per_cm3": [1e+18, 1e+19, 1e+20, 1e+21], "seebeck_coefficient_microvolt_per_K": {"300 K": [569, 371, 176, 30], "600 K": [633, 434, 237, 61], "900 K": [669, 471, 273, 87]}, "seebeck_coefficient_with_scattering_by_density_of_states_microvolt_per_K": {"300 K": [546, 349, 163, 21], "600 K": [617, 419, 223, 44], "900 K": [652, 453, 255, 63]}, "seebeck_coefficient_by_axis_microvolt_per_K": {"best conducting": {"300 K": [569, 370, 176, 29], "600 K": [631, 433, 235, 58], "900 K": [666, 468, 270, 82]}, "second": {"300 K": [570, 372, 178, 33], "600 K": [636, 437, 240, 65], "900 K": [673, 475, 277, 92]}, "third": {"300 K": [521, 324, 135, 40], "600 K": [605, 408, 216, 78], "900 K": [662, 464, 270, 112]}}, "conductivity_over_relaxation_time_1e18_per_ohm_m_s": {"300 K": [0.026, 0.25, 2.5, 20], "600 K": [0.024, 0.24, 2.3, 20], "900 K": [0.022, 0.22, 2.2, 19]}, "conductivity_over_relaxation_time_by_axis_1e18_per_ohm_m_s": {"best conducting": {"300 K": [0.046, 0.46, 4.5, 35], "600 K": [0.042, 0.42, 4.1, 34], "900 K": [0.039, 0.39, 3.8, 32]}, "second": {"300 K": [0.03, 0.3, 3.0, 25], "600 K": [0.028, 0.28, 2.8, 25], "900 K": [0.027, 0.27, 2.7, 24]}, "third": {"300 K": [0.00058, 0.0057, 0.045, 0.27], "600 K": [0.0004, 0.0039, 0.036, 0.28], "900 K": [0.00034, 0.0034, 0.032, 0.29]}}, "fermi_level_below_the_valence_band_top_eV": {"300 K": [-0.11, -0.05, 0.02, 0.22], "600 K": [-0.27, -0.15, -0.02, 0.22], "900 K": [-0.44, -0.27, -0.08, 0.21]}, "conductivity_mass_in_electron_masses": {"300 K": [1.1, 1.1, 1.1, 1.4], "600 K": [1.2, 1.2, 1.2, 1.4], "900 K": [1.3, 1.3, 1.3, 1.5]}, "seebeck_mass_in_electron_masses": {"300 K": [1.8, 1.8, 1.7, 1.0], "600 K": [1.5, 1.5, 1.4, 1.0], "900 K": [1.3, 1.3, 1.3, 1.0]}, "highest_power_factor_over_relaxation_time_1e10_W_per_m_K2_s": {"300 K": 7.8, "600 K": 15, "900 K": 20}, "doping_at_that_power_factor_per_cm3": {"300 K": 1e+20, "600 K": 2e+20, "900 K": 3e+20}, "seebeck_coefficient_at_that_power_factor_microvolt_per_K": {"300 K": 167, "600 K": 173, "900 K": 176}, "gap_of_these_bands_eV": 2.77}, "structure": {"cell": {"a": 5.183, "b": 5.309, "c": 7.375, "alpha": 89.96, "beta": 89.92, "gamma": 89.84}, "sites": [["Y", "1a", 0, 0, 0], ["Y", "1a", 0.0222, 0.1017, 0.5], ["Y", "1a", 0.4956, 0.6001, 0.5039], ["Y", "1a", 0.5221, 0.4998, 0.0019], ["Al", "1a", 0.0102, 0.5513, 0.2509], ["Al", "1a", 0.0111, 0.5493, 0.7503], ["Al", "1a", 0.5112, 0.0492, 0.751], ["Al", "1a", 0.5113, 0.0505, 0.2516], ["O", "1a", 0.0941, 0.5709, 0.0002], ["O", "1a", 0.2194, 0.8424, 0.294], ["O", "1a", 0.2186, 0.8432, 0.707], ["O", "1a", 0.3032, 0.3432, 0.2966], ["O", "1a", 0.4267, 0.0738, 0], ["O", "1a", 0.5908, 0.0321, 0.5018], ["O", "1a", 0.7177, 0.7579, 0.7944], ["O", "1a", 0.7194, 0.7603, 0.2058], ["O", "1a", 0.8018, 0.2588, 0.7934], ["O", "1a", 0.8037, 0.2583, 0.2066], ["O", "1a", 0.9266, 0.531, 0.5004]], "relaxed_in": "r²SCAN", "starting_structure": "a calculated one from the Open Quantum Materials Database"}, "ground_state": {"method": "r²SCAN", "program": "dft", "energy_above_hull_meV_per_atom": 82, "magnetic_order": "none"}, "notes_on_the_results": {"notes": ["The bands are r²SCAN's, corrected by a fit to HSE06's own levels at 44 k-points. Near the edges the fit misses a point that is left out of it by about 4 meV, on average.", "The bands have a gap of 2.77 eV, against a gap of 2.20 eV in r²SCAN with spin–orbit coupling.", "Within 0.3 eV of their top, the valence bands have maxima at the zone-boundary point k = (0.5, 0.5, 0.5) (one valley). Here k is in the reciprocal axes of the conventional cell. Valleys with a barrier of under 15 meV between them count as one.", "The values without an axis are for grains of all orientations side by side. In so low a symmetry the axes are the conductivity's principal ones, which are found anew at each doping and temperature. It can conduct under 5% as well along the third as it does at best, so the coefficient there is of little use."]}, "run_times": {"this_property": ["r²SCAN+SOC single point with band energies, 9 runs (19 atoms, 48 k-points): from 26 s (bands at 33 k-points) to 51 s (bands at 89 k-points) on 16 vCPUs, summing to 5.6 min.", "Gaussian-process model of a hybrid's correction to the bands, 3 runs: 3 s each on 4 vCPUs (Intel Xeon), summing to 9 s.", "HSE06+SOC single point with band energies, 2 runs (19 atoms, 24 k-points, light settings): 2.6 min (bands at 12 k-points) and 2.9 min (bands at 18 k-points) on 16 vCPUs (AMD EPYC).", "BoltzTraP2, band interpolation and Boltzmann transport (19 atoms, 12 bands, 546 irreducible k-points): 8 s on 4 vCPUs (Intel Xeon).", "BoltzTraP2, band interpolation and search for valleys (19 atoms, 12 bands, 546 irreducible k-points): 5 s on 4 vCPUs (Intel Xeon).", "Together these used 3.0 vCPU-hours."]}}